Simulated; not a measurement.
{"formula": "NbMnFeSn", "space_group": "F-43m", "property": "band gap", "method": {"name": "HSE06, without phonons or spin–orbit coupling", "program": "dft", "known_error": "In our tests HSE06 closed several narrow gaps, of up to 0.3 eV, and an optical one of 0.75 eV. A zero can also be false where the real crystal has a lower symmetry."}, "notes": ["The remaining notes are on the crystal's structure and ground state.", "r²SCAN puts the magnetic metals Cr, Fe and Co too low in energy beside many of their compounds, so one that has been made can seem unstable, most of all where that element is among its competing phases.", "r²SCAN can give a metal moments that are too large, or that the real one lacks, and can choose the wrong order."], "caution": "The crystal's structure or ground state is in some doubt; see the notes after the results.", "values": {"band_gap_eV": 0.0}, "structure": {"cell": {"a": 6.283}, "sites": [["Nb", "4a", 0, 0, 0], ["Mn", "4c", 0.25, 0.25, 0.25], ["Fe", "4d", 0.75, 0.75, 0.75], ["Sn", "4b", 0.5, 0.5, 0.5]], "relaxed_in": "r²SCAN", "starting_structure": "a calculated one from the Alexandria database"}, "ground_state": {"method": "r²SCAN", "program": "dft", "energy_above_hull_meV_per_atom": 110, "band_gap_eV": 0.0, "band_gap_with_spin_orbit_eV": 0.0, "magnetic_order": "antiferromagnetic"}, "notes_on_the_results": {"notes": ["The remaining notes are on the crystal's structure and ground state.", "In its magnetic order, a distortion strains the crystal by up to 0.8%, which is averaged out in the structure that is given."]}, "run_times": {"this_property": ["HSE06 single point with band energies (8 atoms, 108 k-points, bands at 10 k-points, spin-polarised): 56 s on 16 vCPUs (AMD EPYC).", "HSE06 single point (8 atoms, 108 k-points, spin-polarised): 29 s on 16 vCPUs (AMD EPYC).", "Together these used 23 vCPU-minutes."]}}